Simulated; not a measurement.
{"formula": "CaMg3Au2", "space_group": "Pmc2_1", "property": "orbital make-up of the electronic states", "method": {"name": "r²SCAN, with Löwdin's projections of the states", "program": "our DFT code", "known_error": "In our tests on 61 crystals, our DFT code and VASP agreed within 0.05 eV on a centre and 1 point on a share nine times in ten, but another choice of orbitals often changes a share by 10 to 60% of itself, and typically moves a centre by 0.1 eV, or by 0.3 for an early metal's d and 0.7 for a metal's p."}, "notes": ["Our DFT code projects the states on free atoms' orbitals, made orthogonal by Löwdin's method, and our own script averages over energy, so counts and shares are approximate.", "A shell's centre is the mean energy of the middle 80% of its filled states, over all its element's atoms, and its marks are the means around their 10% and 90% points. Its count includes its share of the bonds, so a formally empty shell has one too.", "Energies are from the Fermi level, and states are counted down to −12 eV. A shell may have gaps between its marks, so its centre is a mean and needn't be a level. Weight in a distant band can pull a mark far out, and the centre too.", "Densities of states are of both spins, and are converged to about 5%, except beside narrow peaks and in dips. Those at the Fermi level are averaged over about 0.1 eV, so beside a steep edge they take in its tail.", "The empty d shell of Ca is projected on for the shares, and not for the counts.", "The d shell of Ca is wide enough to take in part of the neighbours' states, so its weight at the Fermi level can be too high.", "These states are calculated without spin–orbit coupling, which would split Au 5d."], "caution": "Some of these results are doubtful; see the notes after them.", "values": {"filled_shells": {"Au 5d": {"electrons_per_atom": 9.8, "centre_eV": -5.08, "lower_mark_eV": -5.5, "upper_mark_eV": -4.7}}, "states_at_the_fermi_level_per_eV_per_atom": 0.4, "mean_states_per_eV_per_atom_in_ranges_from_the_fermi_level": {"−1.5 to 0 eV": 0.34, "−0.3 to 0 eV": 0.4, "0 to 0.3 eV": 0.43, "0 to 1.5 eV": 0.42}, "shares_at_the_fermi_level_percent": {"Ca 3d": 21, "Au 5d": 3, "the rest": 76}, "states_at_the_fermi_level_per_eV_per_atom_of_its_element": {"Ca 3d": 0.51, "Au 5d": 0.038}}, "structure": {"cell": {"a": 4.223, "b": 8.509, "c": 7.217}, "sites": [["Ca", "2a", 0, 0.0841, 0], ["Mg", "2a", 0, 0.3206, 0.3899], ["Mg", "2b", 0.5, 0.1974, 0.6721], ["Mg", "2b", 0.5, 0.4239, 0.0625], ["Au", "2a", 0, 0.3834, 0.7651], ["Au", "2b", 0.5, 0.1273, 0.2951]], "relaxed_in": "r²SCAN", "starting_structure": "a calculated one from the Alexandria database"}, "ground_state": {"method": "r²SCAN", "program": "our DFT code", "energy_above_hull_meV_per_atom": 16, "magnetic_order": "none"}, "notes_on_the_results": {"notes": ["Within 1.5 eV of the Fermi level the density of states, per eV and atom and averaged over about 0.1 eV, is highest (0.46) at +0.75 eV. Within 1.5 eV of the Fermi level it is lowest (0.25) at the lower end of that range.", "The rest of the states lies in shells that aren't named, such as most elements' outer s, or in no orbital, as between the atoms. At the Fermi level it is so large that the named shells are a poor description. Most metals' empty p shells aren't projected on, so their neighbours' counts and shares take in part of that weight."]}, "run_times": {"this_property": ["Our DFT code, r²SCAN single point with density of states, 2 runs (12 atoms, 180 k-points, 1,152-point k-mesh for the density of states): 49 to 53 s each on 16 vCPUs (AMD EPYC).", "Of these, the runs added for the analysis of the shells (methods run: r²SCAN) used 13 vCPU-minutes.", "Of these, the runs added for the analysis of the Fermi level (methods run: r²SCAN) used 14 vCPU-minutes.", "A calculation may also rest on runs that weren't added for it."]}}